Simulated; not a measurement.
{"what": "Decomposition of Al(CH3CH(CH2)CH3)Br2 in the gas", "formula": "AlC4H9Br2", "abbreviations": {"CH3CH(CH2)CH3": "isobutyl, bound by its CH2"}, "about": "The first step by which one uncharged molecule falls into two, in the gas, which competes with atomic layer deposition. Routes of several steps, chains of radicals, reactions between molecules and those on surfaces weren't searched, and any of them can be far faster. The molecule is a precursor, a co-reactant or a possible by-product of a cycle that deposits a conductor, and may never have been made. Formulas show which atoms are joined, and no multiple bonds.", "method": {"program": "Our DFT code, in Gaussian basis sets, with all electrons and scalar relativity (X2C), but for the values that are marked as in plane waves.", "search": "The learned potential OrbMol-v2 searched each species' shapes, conformers and spins. It also ranked the breaking of every bond outside a ring, and the usual eliminations, in which an atom or group moves through a ring of up to six to another that then leaves. It sought the saddles of up to six with low products. DFT followed the loss of each ligand from a metal, and what the potential found likeliest of the rest. Retro-ene steps, those that break two bonds of a ring, and most within one alkyl group weren't searched.", "structures": "The lowest few forms of each low spin, and the saddles, were relaxed in PBE0-D3(BJ), which also gave the harmonic vibrations. That used x2c-TZVPPall on C and H, and the energies' basis on other atoms.", "energies": "Single points on those structures, each with a search for lower electronic states, in x2c-TZVPPall (quadruple zeta from K on) with added diffuse functions, and with no counterpoise correction. Open shells are unrestricted, and so is a singlet where that lowers it. Each species has the spin that is lowest in ωB97M-V, which is the main method, and a saddle has the molecule's. ωB97M(2) is a double hybrid, which can fail badly for a partly filled d shell.", "CCSD(T)": "On restricted Hartree–Fock orbitals, in x2c-TZVPPall, plus MP2's change on going to x2c-QZVPPall with added diffuse functions. Hf to Hg instead have cc-pwCVTZ-PP and cc-pwCVQZ-PP, with core potentials. The valence is correlated, with any shells just under it. It isn't extrapolated to a complete basis.", "ωB97M-V in PySCF": "A repeat in a second code, PySCF, on the same structures, in def2-TZVPPD, which has core potentials beyond Kr and otherwise no relativity.", "plane_waves": "Four functionals that are used on metals' surfaces are shown for comparison, and enter no rate. They are PAW single points on the same structures and spins, with 10 Å or more between periodic images, and cutoffs centred on 510 or 570 eV. RPBE has no dispersion, and optB88-vdW is close kin to rev-vdW-DF2, so their agreement shows little.", "thermal_terms": "An ideal gas of rigid rotors with unscaled harmonic vibrations, in one conformer. The entropy of modes under about 100 cm⁻¹ is damped by Grimme's formula. All the methods share these terms, and the spin–orbit shift.", "charges_and_bond_orders": "Intrinsic charges come from our DFT code's own form of intrinsic atomic orbitals, and bond orders are Wiberg–Mayer indices in similar orbitals.", "rates": "A channel with a saddle has transition-state theory's rate, with no tunnelling. One without is a rough ceiling, as no path was calculated: the equilibrium constant, times the rate at which its products would rejoin at every collision of hard spheres 5 Å across. That ceiling and kT/h cap every channel. A barrier to rejoining, a change of spin or the need to line up can make the real rate lower by powers of ten. Each is then slowed to 100 Pa of N2 by Lindemann and Hinshelwood's formula, with strong collisions and harmonic states. They're forward rates alone, and an error of 10 kJ/mol changes one 8-fold at 300 °C. The shared entropies' error can be tenfold too, and isn't in the spread."}, "check_against_measurements": "A check on 9 measured activation energies (of β-hydride elimination from alkyls of B, Al and Ga, and of the decay of SiH4, Si2H6 and GeH4) missed its marks, as only 5 gave a saddle in PBE0. With ωB97M-V added for such saddles, 9 of the same cases give one, and ωB97M-V is off by a mean of 10 kJ/mol (6.3%), and most on Si2H6, whose saddle lies under its products. Its changes between like molecules are 83% off, and too few are clear for a verdict. On 36 measured main-group bond enthalpies (nearly all to H, halogens or alkyls, and none of them to Ga or In), ωB97M-V is off by a mean of 10 kJ/mol (3.1%), and passes the marks that were set beforehand. Against 5 measured rates of silanes' and aluminium alkyls' eliminations at high pressure, the rates were off by a mean factor of 18.1 in ωB97M-V, 19.8 in PBE0-D3(BJ) and 86.0 in r²SCAN-D4. As free-energy barriers, in ωB97M-V, 8 differences between them of over 0.2 eV (0.68 on average) were 29% off, and 100% had the right sign. So ωB97M-V missed our pass mark (tenfold, with differences under 50% off and 85% right in sign). No transition metal's rate was checked, nor the slowing at low pressure.", "searched": {"starts_of_the_molecule": 36, "channels_ranked_by_the_learned_potential": 14, "saddles_sought": 4, "saddles_that_it_found": 4}, "channels": [{"reaction": "Al(CH3CH(CH2)CH3)Br2 → AlHBr2 + CH3C(CH2)CH3", "how": "H moves from C to Al through a ring of 4 atoms, and the bond between that Al and C breaks", "products_less_the_molecule": {"enthalpy_at_298_K_kJ_per_mol": {"ωB97M-V": 115.1, "PBE0-D3(BJ)": 124.4, "r²SCAN-D4": 115.2, "ωB97M(2)": 115.1, "CCSD(T)": 112.0, "ωB97M-V in PySCF": 117.0}, "agreement": "They agree on its sign, and span 12 kJ/mol, or 11% of ωB97M-V's.", "the_same_in_plane_waves": {"rev-vdW-DF2": 103.3, "r²SCAN+rVV10": 117.9, "optB88-vdW": 102.1, "RPBE": 78.0}, "PBE0-D3(BJ)_entropy_at_298_K_and_1_bar_J_per_mol_K": 159}, "saddle": {"notes": "It's the lowest of 16 tries with the learned potential, refined in PBE0-D3(BJ). Only the potential's own saddle, which lies close by, was followed downhill to both sides.", "over_the_molecule": {"enthalpy_at_298_K_kJ_per_mol": {"ωB97M-V": 115.2, "PBE0-D3(BJ)": 108.4, "r²SCAN-D4": 97.5, "ωB97M(2)": 119.4, "CCSD(T)": 119.8, "ωB97M-V in PySCF": 114.3}, "agreement": "They agree on its sign, and span 22 kJ/mol, or 19% of ωB97M-V's.", "the_same_in_plane_waves": {"rev-vdW-DF2": 98.1, "r²SCAN+rVV10": 96.1, "optB88-vdW": 98.4, "RPBE": 106.6}, "PBE0-D3(BJ)_entropy_at_298_K_and_1_bar_J_per_mol_K": -23}, "in_PBE0-D3(BJ)": {"imaginary_wavenumber_cm⁻¹": 651, "breaking": [{"bond": "C–H", "length_Å": 1.735, "PBE0_order": 0.27}, {"bond": "Al–C", "length_Å": 2.046, "PBE0_order": 0.49}], "forming": [{"bond": "Al–H", "length_Å": 1.652, "PBE0_order": 0.51}], "atoms_Å": "Al 0.000 0.000 0.000; Br -1.963 -1.108 -0.230; Br 0.908 1.175 -1.711; C 0.118 1.005 1.779; H -0.840 0.937 2.281; H 0.500 2.002 1.590; C 1.066 -0.023 2.031; H 1.136 -1.028 0.618; C 0.672 -1.167 2.910; H 1.322 -2.030 2.773; H -0.363 -1.463 2.744; H 0.761 -0.822 3.946; C 2.523 0.305 1.956; H 2.792 0.793 2.899; H 2.736 1.002 1.145; H 3.137 -0.587 1.837"}}, "forward_rate_at_300_°C": {"log10_per_s_in_100_Pa_of_N2": {"ωB97M-V": 1.5, "PBE0-D3(BJ)": 2.2, "r²SCAN-D4": 3.1, "ωB97M(2)": 1.2, "CCSD(T)": 1.1}, "in_ωB97M-V": {"at_high_pressure": {"log10_per_s": 1.5, "Arrhenius_energy_kJ_per_mol": 123, "log10_of_the_prefactor_per_s": 12.7}, "log10_of_the_share_of_10_Pa_of_this_reactant_that_this_step_alone_would_split_at_equilibrium": 0.0}}}, {"reaction": "Al(CH3CH(CH2)CH3)Br2 → Al(CH3)Br2 + CH3CHCH2", "how": "C moves from C to Al through a ring of 4 atoms, and the bond between that Al and C breaks", "products_less_the_molecule": {"enthalpy_at_298_K_kJ_per_mol": {"ωB97M-V": 80.5, "PBE0-D3(BJ)": 91.3, "r²SCAN-D4": 79.9, "ωB97M(2)": 82.6, "CCSD(T)": 79.0, "ωB97M-V in PySCF": 82.0}, "agreement": "They agree on its sign, and span 12 kJ/mol, or 15% of ωB97M-V's.", "the_same_in_plane_waves": {"rev-vdW-DF2": 75.8, "r²SCAN+rVV10": 83.1, "optB88-vdW": 73.4, "RPBE": 40.4}, "PBE0-D3(BJ)_entropy_at_298_K_and_1_bar_J_per_mol_K": 183}, "saddle": {"notes": "It's the lowest of 16 tries with the learned potential, refined in PBE0-D3(BJ). Only the potential's own saddle, which lies close by, was followed downhill to both sides.", "over_the_molecule": {"enthalpy_at_298_K_kJ_per_mol": {"ωB97M-V": 149.0, "PBE0-D3(BJ)": 143.4, "r²SCAN-D4": 129.5, "ωB97M(2)": 155.6, "CCSD(T)": 153.5, "ωB97M-V in PySCF": 147.9}, "agreement": "They agree on its sign, and span 26 kJ/mol, or 17% of ωB97M-V's.", "the_same_in_plane_waves": {"rev-vdW-DF2": 134.1, "r²SCAN+rVV10": 127.8, "optB88-vdW": 133.3, "RPBE": 139.6}, "PBE0-D3(BJ)_entropy_at_298_K_and_1_bar_J_per_mol_K": -13}, "in_PBE0-D3(BJ)": {"imaginary_wavenumber_cm⁻¹": 470, "breaking": [{"bond": "C–C", "length_Å": 2.14, "PBE0_order": 0.44}, {"bond": "Al–C", "length_Å": 1.986, "PBE0_order": 0.51}], "forming": [{"bond": "Al–C", "length_Å": 2.093, "PBE0_order": 0.41}], "atoms_Å": "Al 0.000 0.000 0.000; Br -0.466 0.407 2.191; Br -1.663 -0.746 -1.349; C 1.197 1.363 -0.810; H 1.256 2.256 -0.196; H 0.951 1.531 -1.852; C 2.191 0.357 -0.537; H 2.611 -0.177 -1.381; C 1.389 -1.566 -0.045; H 2.318 -1.787 0.466; H 1.349 -2.054 -1.016; H 0.609 -2.022 0.593; C 3.116 0.580 0.614; H 2.566 0.851 1.516; H 3.751 1.431 0.349; H 3.755 -0.275 0.825"}}, "forward_rate_at_300_°C": {"log10_per_s_in_100_Pa_of_N2": {"ωB97M-V": -1.0, "PBE0-D3(BJ)": -0.5, "r²SCAN-D4": 0.8, "ωB97M(2)": -1.6, "CCSD(T)": -1.4}, "in_ωB97M-V": {"at_high_pressure": {"log10_per_s": -1.0, "Arrhenius_energy_kJ_per_mol": 157, "log10_of_the_prefactor_per_s": 13.3}, "log10_of_the_share_of_10_Pa_of_this_reactant_that_this_step_alone_would_split_at_equilibrium": 0.0}}}, {"reaction": "Al(CH3CH(CH2)CH3)Br2 → AlBr2 + CH3CH(CH2)CH3", "how": "a ligand leaves the metal", "products_less_the_molecule": {"enthalpy_at_298_K_kJ_per_mol": {"ωB97M-V": 335.3, "PBE0-D3(BJ)": 312.3, "r²SCAN-D4": 297.4, "ωB97M(2)": 333.0, "CCSD(T)": 329.8, "ωB97M-V in PySCF": 337.5}, "agreement": "They agree on its sign, and span 40 kJ/mol, or 12% of ωB97M-V's.", "the_same_in_plane_waves": {"rev-vdW-DF2": 303.2, "r²SCAN+rVV10": 298.7, "optB88-vdW": 302.6, "RPBE": 270.1}, "PBE0-D3(BJ)_entropy_at_298_K_and_1_bar_J_per_mol_K": 184}, "ceiling_on_the_forward_rate_at_300_°C": {"log10_per_s_in_100_Pa_of_N2": {"ωB97M-V": -10.9, "PBE0-D3(BJ)": -8.8, "r²SCAN-D4": -7.4, "ωB97M(2)": -10.7, "CCSD(T)": -10.4}, "in_ωB97M-V": {"at_high_pressure": {"log10_per_s": -10.9, "Arrhenius_energy_kJ_per_mol": 338, "log10_of_the_prefactor_per_s": 19.9}, "log10_of_the_share_of_10_Pa_of_this_reactant_that_this_step_alone_would_split_at_equilibrium": -8.3}}}, {"reaction": "Al(CH3CH(CH2)CH3)Br2 → Al(CH3CHCH2)Br2 + CH3", "how": "a covalent bond breaks", "products_less_the_molecule": {"enthalpy_at_298_K_kJ_per_mol": {"ωB97M-V": 331.2, "PBE0-D3(BJ)": 315.1, "r²SCAN-D4": 290.0, "ωB97M(2)": 338.3, "CCSD(T)": 330.2, "ωB97M-V in PySCF": 331.2}, "agreement": "They agree on its sign, and span 48 kJ/mol, or 15% of ωB97M-V's.", "the_same_in_plane_waves": {"rev-vdW-DF2": 312.7, "r²SCAN+rVV10": 290.8, "optB88-vdW": 307.3, "RPBE": 278.1}, "PBE0-D3(BJ)_entropy_at_298_K_and_1_bar_J_per_mol_K": 169}, "ceiling_on_the_forward_rate_at_300_°C": {"log10_per_s_in_100_Pa_of_N2": {"ωB97M-V": -11.1, "PBE0-D3(BJ)": -9.7, "r²SCAN-D4": -7.4, "ωB97M(2)": -11.8, "CCSD(T)": -11.0}, "in_ωB97M-V": {"at_high_pressure": {"log10_per_s": -11.1, "Arrhenius_energy_kJ_per_mol": 334, "log10_of_the_prefactor_per_s": 19.3}, "log10_of_the_share_of_10_Pa_of_this_reactant_that_this_step_alone_would_split_at_equilibrium": -8.5}}}, {"reaction": "Al(CH3CH(CH2)CH3)Br2 → Al(CH3CH(CH2)CH3)Br + Br", "how": "a ligand leaves the metal", "products_less_the_molecule": {"enthalpy_at_298_K_kJ_per_mol": {"ωB97M-V": 422.6, "PBE0-D3(BJ)": 413.0, "r²SCAN-D4": 417.1, "ωB97M(2)": 426.5, "CCSD(T)": 425.4, "ωB97M-V in PySCF": 426.6}, "agreement": "They agree on its sign, and span 14 kJ/mol, or 3% of ωB97M-V's.", "the_same_in_plane_waves": {"rev-vdW-DF2": 404.0, "r²SCAN+rVV10": 418.9, "optB88-vdW": 402.8, "RPBE": 381.5}, "spin–orbit_shift_within_those_kJ_per_mol (only degenerate radicals' and atoms' first-order lowering)": -15.4, "PBE0-D3(BJ)_entropy_at_298_K_and_1_bar_J_per_mol_K": 134}, "ceiling_on_the_forward_rate_at_300_°C": {"log10_per_s_in_100_Pa_of_N2": {"ωB97M-V": -21.7, "PBE0-D3(BJ)": -20.8, "r²SCAN-D4": -21.2, "ωB97M(2)": -22.1, "CCSD(T)": -22.0}, "in_ωB97M-V": {"at_high_pressure": {"log10_per_s": -21.7, "Arrhenius_energy_kJ_per_mol": 422, "log10_of_the_prefactor_per_s": 16.8}, "log10_of_the_share_of_10_Pa_of_this_reactant_that_this_step_alone_would_split_at_equilibrium": -13.7}}}], "these_channels_together": {"conditions": "10 Pa of the vapour in 100 Pa of N2. In ωB97M-V at 300 °C the fastest is Al(CH3CH(CH2)CH3)Br2 → AlHBr2 + CH3C(CH2)CH3, which has the rate of its saddle. It's for single molecules, with no oligomer counted.", "fastest_of_them_at_300_°C": "the same in every method", "log10_of_the_forward_rate_per_s": {"100 °C": {"ωB97M-V": -4.4, "PBE0-D3(BJ)": -3.4, "r²SCAN-D4": -1.9, "ωB97M(2)": -5.0, "CCSD(T)": -5.0}, "200 °C": {"ωB97M-V": -0.8, "PBE0-D3(BJ)": -0.1, "r²SCAN-D4": 1.1, "ωB97M(2)": -1.3, "CCSD(T)": -1.3}, "300 °C": {"ωB97M-V": 1.5, "PBE0-D3(BJ)": 2.2, "r²SCAN-D4": 3.1, "ωB97M(2)": 1.2, "CCSD(T)": 1.1}, "400 °C": {"ωB97M-V": 3.2, "PBE0-D3(BJ)": 3.7, "r²SCAN-D4": 4.6, "ωB97M(2)": 2.9, "CCSD(T)": 2.8}}, "spread_across_methods_in_powers_of_ten": {"100 °C": 3.1, "200 °C": 2.5, "300 °C": 2.0, "400 °C": 1.7}, "°C_at_which_the_forward_rate_reaches_0.01_per_s": {"ωB97M-V": 160, "PBE0-D3(BJ)": 135, "r²SCAN-D4": 95, "ωB97M(2)": 175, "CCSD(T)": 180}, "°C_at_which_Al(CH3CH(CH2)CH3)Br2 → AlHBr2 + CH3C(CH2)CH3_alone_would_split_1%_of_10_Pa_of_its_reactant_at_equilibrium": {"ωB97M-V": 95, "PBE0-D3(BJ)": 120, "r²SCAN-D4": 95, "ωB97M(2)": 95, "CCSD(T)": 85}}, "species": [{"species": "Al(CH3CH(CH2)CH3)Br2", "spin_in_ωB97M-V": "singlet", "in_PBE0-D3(BJ)": {"ligands": [{"ligand": "Br", "count": 2, "distances_Å": {"Al–Br": [2.248]}, "summed_bond_order": 1.02, "intrinsic_charge_e": -0.3}, {"ligand": "CH3CH(CH2)CH3", "count": 1, "distances_Å": {"Al–C": [1.941]}, "summed_bond_order": 0.82, "intrinsic_charge_e": -0.3}], "centre's_charge_e": {"intrinsic": 0.91, "Bader": 2.28}, "dipole_moment_D": 2.4, "highest_filled_level_eV": -8.05, "orbital_gap_eV": 7.01, "zero_point_energy_kJ_per_mol": 324.7, "entropy_at_298_K_J_per_mol_K": 442, "atoms_Å": "Al 0.000 0.000 0.000; Br -2.184 -0.145 0.514; Br 0.623 -0.822 -2.002; C 1.324 0.767 1.195; H 0.839 0.990 2.152; H 1.681 1.723 0.797; C 2.494 -0.200 1.410; H 2.999 -0.343 0.448; C 1.985 -1.557 1.874; H 2.801 -2.262 2.043; H 1.323 -2.022 1.131; H 1.422 -1.464 2.807; C 3.506 0.365 2.395; H 3.046 0.513 3.376; H 3.887 1.331 2.058; H 4.357 -0.309 2.522"}}, {"species": "AlBr2", "spin_in_ωB97M-V": "doublet", "in_PBE0-D3(BJ)": {"ligands": [{"ligand": "Br", "count": 2, "distances_Å": {"Al–Br": [2.262]}, "summed_bond_order": 1.08, "intrinsic_charge_e": -0.28}], "centre's_charge_e": {"intrinsic": 0.57, "Bader": 1.55}, "atoms_Å": "Al 0.000 0.000 0.000; Br 1.201 1.010 1.630; Br 0.236 -2.224 -0.338"}}, {"species": "CH3CH(CH2)CH3", "spin_in_ωB97M-V": "doublet", "in_PBE0-D3(BJ)": {"bond_lengths_Å": {"C–H": [1.08, 1.09, 1.1], "C–C": [1.48, 1.52]}, "atoms_Å": "C 0.000 0.000 0.000; H -0.539 0.512 0.787; H -0.554 -0.681 -0.634; C 1.479 0.079 -0.081; H 1.898 -0.704 0.575; C 1.981 -0.205 -1.493; H 1.623 0.559 -2.188; H 3.072 -0.210 -1.528; H 1.628 -1.175 -1.850; C 1.999 1.418 0.432; H 3.091 1.441 0.431; H 1.659 1.609 1.452; H 1.643 2.235 -0.199"}}, {"species": "Al(CH3CH(CH2)CH3)Br", "spin_in_ωB97M-V": "doublet", "in_PBE0-D3(BJ)": {"ligands": [{"ligand": "Br", "count": 1, "distances_Å": {"Al–Br": [2.29]}, "summed_bond_order": 1.04, "intrinsic_charge_e": -0.33}, {"ligand": "CH3CH(CH2)CH3", "count": 1, "distances_Å": {"Al–C": [1.98]}, "summed_bond_order": 0.86, "intrinsic_charge_e": -0.29}], "centre's_charge_e": {"intrinsic": 0.62, "Bader": 1.47}, "atoms_Å": "Al 0.000 0.000 0.000; Br 0.878 -0.901 -1.913; C 1.323 0.661 1.317; H 0.824 0.815 2.280; H 1.636 1.654 0.967; C 2.526 -0.268 1.478; H 3.003 -0.384 0.498; C 2.087 -1.648 1.947; H 2.939 -2.317 2.080; H 1.414 -2.125 1.226; H 1.561 -1.582 2.904; C 3.553 0.326 2.434; H 3.121 0.451 3.431; H 3.892 1.305 2.092; H 4.428 -0.322 2.527"}}, {"species": "Br", "spin_in_ωB97M-V": "doublet"}, {"species": "Al(CH3CHCH2)Br2", "spin_in_ωB97M-V": "doublet", "in_PBE0-D3(BJ)": {"ligands": [{"ligand": "Br", "count": 2, "distances_Å": {"Al–Br": [2.25]}, "summed_bond_order": 0.99, "intrinsic_charge_e": -0.3}, {"ligand": "CH3CHCH2", "count": 1, "distances_Å": {"Al–C": [2.011, 2.13]}, "summed_bond_order": 0.99, "intrinsic_charge_e": -0.26}], "centre's_charge_e": {"intrinsic": 0.86, "Bader": 2.27}, "atoms_Å": "Al 0.000 0.000 0.000; Br 0.192 1.562 -1.608; Br 0.694 0.443 2.093; C -0.376 -1.908 -0.513; H -0.160 -2.115 -1.557; H 0.080 -2.583 0.206; C -1.660 -1.321 -0.189; H -2.032 -1.472 0.821; C -2.663 -0.987 -1.245; H -3.381 -0.239 -0.907; H -3.227 -1.887 -1.522; H -2.185 -0.614 -2.153"}}, {"species": "CH3", "spin_in_ωB97M-V": "doublet", "in_PBE0-D3(BJ)": {"bond_lengths_Å": {"C–H": [1.08]}, "atoms_Å": "C 0.000 0.000 0.000; H 0.208 0.568 0.894; H -0.318 -1.029 0.076; H 0.110 0.460 -0.970"}}, {"species": "AlHBr2", "spin_in_ωB97M-V": "singlet", "in_PBE0-D3(BJ)": {"ligands": [{"ligand": "Br", "count": 2, "distances_Å": {"Al–Br": [2.237]}, "summed_bond_order": 1.04, "intrinsic_charge_e": -0.29}, {"ligand": "H", "count": 1, "distances_Å": {"Al–H": [1.564]}, "summed_bond_order": 0.88, "intrinsic_charge_e": -0.22}], "centre's_charge_e": {"intrinsic": 0.81, "Bader": 2.27}, "atoms_Å": "Al 0.000 0.000 0.000; Br 0.591 -1.236 1.768; Br 0.439 2.193 0.036; H -0.703 -0.656 -1.234"}}, {"species": "CH3C(CH2)CH3", "spin_in_ωB97M-V": "singlet", "in_PBE0-D3(BJ)": {"bond_lengths_Å": {"C–H": [1.08, 1.09], "C–C": [1.33, 1.5]}, "atoms_Å": "C 0.000 0.000 0.000; H -0.482 0.463 -0.853; H 0.556 0.648 0.667; C -0.087 -1.308 0.218; C 0.572 -1.965 1.389; H 1.279 -2.731 1.056; H -0.168 -2.475 2.014; H 1.108 -1.246 2.008; C -0.849 -2.218 -0.691; H -1.301 -1.676 -1.521; H -1.642 -2.738 -0.144; H -0.194 -2.993 -1.101"}}, {"species": "Al(CH3)Br2", "spin_in_ωB97M-V": "singlet", "in_PBE0-D3(BJ)": {"ligands": [{"ligand": "Br", "count": 2, "distances_Å": {"Al–Br": [2.246]}, "summed_bond_order": 1.02, "intrinsic_charge_e": -0.3}, {"ligand": "CH3", "count": 1, "distances_Å": {"Al–C": [1.93]}, "summed_bond_order": 0.84, "intrinsic_charge_e": -0.34}], "centre's_charge_e": {"intrinsic": 0.94, "Bader": 2.29}, "atoms_Å": "Al 0.000 0.000 0.000; Br -1.618 1.162 1.037; Br -0.639 -1.342 -1.684; C 1.853 0.126 0.525; H 2.016 0.935 1.239; H 2.487 0.289 -0.348; H 2.175 -0.811 0.988"}}, {"species": "CH3CHCH2", "spin_in_ωB97M-V": "singlet", "in_PBE0-D3(BJ)": {"bond_lengths_Å": {"C–H": [1.08, 1.09], "C–C": [1.32, 1.49]}, "atoms_Å": "C 0.000 0.000 0.000; H 0.525 0.502 0.806; H -0.525 0.626 -0.711; C 0.003 -1.321 -0.107; H -0.538 -1.779 -0.932; C 0.697 -2.253 0.824; H 1.432 -2.864 0.292; H 1.212 -1.713 1.619; H -0.012 -2.948 1.284"}}], "relaxed_again_in_plane_waves": {"method": "From the same search, relaxed in rev-vdW-DF2 with the spin held, and with vibrations by finite differences. Its entropy is harmonic, at 1 bar, with softer modes raised to 50 cm⁻¹.", "species": [{"species": "Al(CH3CH(CH2)CH3)Br2", "in_rev-vdW-DF2": {"spin": "singlet", "entropy_at_298_K_J_per_mol_K": 450, "wavenumbers_cm⁻¹_(imaginary_as_negative)": "15 50 63 93 159 186 234 235 267 359 379 419 466 653 672 803 900 931 938 993 1055 1144 1158 1185 1308 1313 1351 1369 1388 1429 1442 1451 1456 2907 2912 2915 2932 2954 2973 2996 3006 3008"}}]}, "run_times": ["search over shapes, conformers and spins, with the learned potential OrbMol-v2, 10 runs (3 to 16 atoms): 9 to 127 s each on 4 vCPUs (AMD EPYC, Intel Xeon).", "rev-vdW-DF2 relaxations and vibrations in plane waves, in our DFT code (16 atoms): 1,549 s on 8 vCPUs (AMD EPYC).", "single points in four functionals in plane waves, in our DFT code, in which at least one calculation stopped for want of memory (16 atoms): 60 s on 8 vCPUs (AMD EPYC).", "single points in four functionals in plane waves, in our DFT code (16 atoms): 72 s on 16 vCPUs (AMD EPYC).", "PBE0-D3(BJ) relaxations and vibrations, in our DFT code, 3 runs (12 to 16 atoms): 215 to 357 s each on 8 vCPUs (AMD EPYC).", "single points in four functionals, with PBE0's charges and bond orders, in our DFT code, 5 runs (12 to 16 atoms): 56 to 157 s each on 8 vCPUs (AMD EPYC).", "survey of the ways to fall apart, with the learned potential OrbMol-v2 (16 atoms): 54 s on 4 vCPUs (AMD EPYC).", "CCSD(T) in a triple-zeta basis, and MP2 in a quadruple-zeta one, in our DFT code, 5 runs (12 to 16 atoms): 241 to 716 s each on 16 vCPUs (AMD EPYC).", "single points in four functionals in plane waves, in our DFT code, 13 runs (1 to 16 atoms): 65 to 257 s each on 8 vCPUs (AMD EPYC).", "PBE0-D3(BJ) relaxations and vibrations, in our DFT code, 8 runs (1 to 13 atoms): 6 to 212 s each on 4 vCPUs (AMD EPYC).", "single points in four functionals, with PBE0's charges and bond orders, in our DFT code, 8 runs (1 to 13 atoms): 5 to 48 s each on 4 vCPUs (AMD EPYC).", "CCSD(T) in a triple-zeta basis, and MP2 in a quadruple-zeta one, in our DFT code, 6 runs (3 to 13 atoms): 7 to 86 s each on 8 vCPUs (AMD EPYC).", "CCSD(T) in a triple-zeta basis, and MP2 in a quadruple-zeta one, in our DFT code, 2 runs (1 to 4 atoms): 4 s each on 4 vCPUs (AMD EPYC).", "search for a saddle point, with the learned potential OrbMol-v2, 4 runs (16 atoms): 132 to 329 s each on 4 vCPUs (AMD EPYC).", "PBE0-D3(BJ) saddle search and vibrations, in our DFT code, 2 runs (16 atoms): 146 to 164 s each on 8 vCPUs (AMD EPYC)."]}